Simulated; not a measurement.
{"material": "P6₃/mmc C(0001) on P6/mmm YSi₂(10-10)", "family": "joints between two conductors", "design": {"substrate": "YSi2 P6/mmm", "film": "C P6_3/mmc", "fit": 1}, "method": "One abrupt interface between two stoichiometric slabs in vacuum, at 0 K, with the film strained to the substrate. Indices are on the axes of each space group's standard setting. Each crystal was relaxed beforehand in r²SCAN+rVV10 in VASP. The learned potential PET-MAD ranked its faces and endings, and with D3 chose the arrangement, and but for magnetic metals and some other magnets set the film's thinning and inner displacements and each slab's far face, which DFT holds as they are. r²SCAN+rVV10 in our DFT code (PAW, 480 eV, dipole correction) relaxed up to 6 Å on each side of the interface, and the same atoms of each slab alone, for up to three pairs of endings. The values are those of the pair with the highest work of separation less the cost of its two cuts, which is the potential's less what the bare slabs gain in DFT.", "check_against_measurements": {"summary": "The works were compared with published values for 30 pairs. The 6 pairs of solid elements, whose values rest on estimated surface energies, were 0.27 J/m² off (root mean square), but the 24 of a metal on a carbide, nitride or boride, mostly measured as liquid drops and then raised by 28% (the median by which the solid metals' calculated surface energies exceed their liquids' measured surface tensions), were 1.3 J/m² too high on average, and their differences hardly beat predicting none (1.15 against 1.26 J/m²). The work functions of 41 faces, nearly all of elements, were 0.31 eV off, and 0.11 eV too low on average. Works between other compounds, and the distance, are unchecked. About a fifth of the library was added after this comparison: most of its magnets, ordered alloys and semimetals, every crystal of over 24 atoms, and those with Pr, Nd or a noble gas.", "properties": {"work of separation": {"bar": "missed, with an error in a change of 1.18 J/m², against a bar of 0.45 and 1.44 for predicting no change", "least_change_taken_as_resolved": "1.45 J/m²"}, "contact potential": {"bar": "missed, with an error in a change of 0.41 eV, against a bar of 0.30 and 0.82 for predicting no change", "least_change_taken_as_resolved": "0.45 eV"}}}, "warnings": ["Nothing tests how far the two crystals would react in time, or whether this interface could be grown. Other faces, endings or oxygen contents can give very different values."], "caution": "Some of these results are doubtful; see the notes after them.", "substrate": {"formula": "YSi2", "space_group": "P6/mmm", "lattice_lengths_A": [4.067, 4.067, 3.975], "face": "(10-10)", "cells_in_the_ending": 1, "outer_planes_before_relaxing": "Si, Y at 1.2 Å, Si at 2.3 Å", "on_the_relaxed_bare_face": "each element's outermost atom lies at a depth of 0.0 Å for Si and 1.1 Å for Y", "bare_work_function_eV": 4.58}, "film": {"formula": "C", "space_group": "P6_3/mmc", "lattice_lengths_A": [2.456, 2.456, 6.64], "face": "(0001)", "cells_in_the_ending": 1, "outer_planes_before_relaxing": "C₂, C₂ at 3.3 Å", "note": "The lattice lengths are the unstrained crystal's, and the bare levels the strained film's.", "bare_work_function_eV": 4.45}, "fit": "15 cells of C(0001) on 5 of YSi₂(10-10), with [25-70] along [1-21-6], in 80.8 Å² and 180 atoms; the film is strained by +2.8% and +0.3% in the plane and +0.3% along its normal", "values": {"work_of_separation_J_per_m2": 0.31, "shortest_distance_across_A": 3.43, "contact_potential_eV": -0.13}, "standard_errors": {}, "definitions": {"work_of_separation_J_per_m2": "The energy to part the interface into two relaxed slabs, with the film still strained.", "shortest_distance_across_A": "The shortest distance between an atom of the substrate and one of the film.", "contact_potential_eV": "The film's work function less the substrate's, on the bare faces that join."}, "search": ["the learned potential PET-MAD, with D3's dispersion, relaxed 32 placings, and has a work of separation of 0.17 J/m² for this one", "YSi₂ ends, before relaxing and in one cell of its face, in Si, Y at 1.2 Å, Si at 2.3 Å", "C ends, before relaxing and in one cell of its face, in C₂, C₂ at 3.3 Å"], "other_endings": [], "bonding": "shortest distance across 3.43 Å (C–Si, the film's atom first); contacts within 1.17 times their covalent radii and 0.7 Å of both atoms' shortest: none", "structure": {"cell_A": [[-7.951, 4.067, 0.0], [-3.975, -8.133, 0.0], [0.0, 0.0, 40.32]], "symbols": "Si Y Si Si Y Si Si Y Si Si Y Si Si Y Si Si Y Si Si Y Si Si Y Si Si Y Si Si Y Si Si Y Si Si Y Si Si Y Si Si Y Si Si Y Si Si Y Si Si Y Si Si Y Si Si Y Si Si Y Si C C C C C C C C C C C C C C C C C C C C C C C C C C C C C C C C C C C C C C C C C C C C C C C C C C C C C C C C C C C C C C C C C C C C C C C C C C C C C C C C C C C C C C C C C C C C C C C C C C C C C C C C C C C C C C C C C C C C C C C C", "substrate_atoms": 60, "positions_from_the_learned_potential_A": [[-5.96, -0.0, 6.9], [-7.95, -2.03, 7.98], [-5.96, -4.07, 9.18], [-5.96, -2.04, 10.38], [-7.95, -4.07, 11.58], [-5.96, -2.03, 12.69], [-5.96, -0.0, 13.87], [-7.95, -2.03, 14.99], [-5.96, -4.06, 16.18], [-5.96, -2.03, 17.37], [-7.95, -4.06, 18.54], [-5.96, -2.02, 19.65], [-9.94, -4.07, 6.9], [-7.95, 2.03, 7.98], [-5.96, -0.0, 9.18], [-5.96, 2.03, 10.38], [-7.95, -0.0, 11.58], [-5.96, 2.03, 12.69], [-9.94, -4.07, 13.87], [-7.95, 2.04, 14.99], [-5.96, 0.01, 16.18], [-5.96, 2.04, 17.37], [-7.95, 0.01, 18.54], [-5.96, 2.05, 19.65], [-1.99, -0.0, 6.9], [-3.97, -2.03, 7.98], [-9.94, -0.0, 9.18], [-1.99, -2.04, 10.38], [-3.98, -4.07, 11.58], [-1.99, -2.03, 12.69], [-1.99, -0.0, 13.87], [-3.98, -2.03, 14.99], [-1.99, -4.06, 16.18], [-1.99, -2.03, 17.36], [-3.98, -4.06, 18.53], [-1.99, -2.02, 19.65], [-5.96, -4.07, 6.9], [-7.95, -6.1, 7.98], [-1.99, -0.0, 9.18], [-5.96, -6.1, 10.38], [-3.98, -0.0, 11.58], [-5.96, -6.1, 12.69], [-5.96, -4.07, 13.87], [-7.95, -6.1, 14.99], [-1.99, 0.01, 16.18], [-5.96, -6.09, 17.37], [-3.97, 0.01, 18.54], [-5.96, -6.09, 19.66], [-9.94, -0.0, 6.9], [-3.97, -6.1, 7.98], [-9.94, -4.07, 9.18], [-9.94, -2.04, 10.38], [-0.0, -0.0, 11.58], [-9.94, -2.03, 12.69], [-9.94, -0.0, 13.87], [-3.98, -6.1, 14.99], [-9.94, -4.06, 16.18], [-9.94, -2.03, 17.37], [-3.98, -8.12, 18.54], [-9.94, -2.02, 19.66], [-3.79, 1.09, 33.42], [-6.8, -5.96, 33.42], [-3.78, 1.16, 29.9], [-2.36, 0.89, 29.9], [-3.81, 1.09, 26.39], [-6.81, -5.96, 26.39], [-3.83, 1.11, 23.0], [-2.41, 0.84, 23.0], [-7.24, -4.6, 33.42], [-6.27, -3.52, 33.42], [-7.22, -4.54, 29.9], [-5.81, -4.81, 29.9], [-7.26, -4.61, 26.39], [-6.28, -3.53, 26.39], [-7.27, -4.59, 23.0], [-5.86, -4.85, 23.01], [-6.71, -2.16, 33.42], [-5.74, -1.08, 33.42], [-6.69, -2.1, 29.9], [-5.28, -2.37, 29.9], [-6.72, -2.17, 26.39], [-5.75, -1.08, 26.38], [-6.74, -2.15, 23.0], [-5.33, -2.42, 23.01], [-1.94, -0.53, 33.42], [-4.94, -7.58, 33.42], [-1.92, -0.47, 29.9], [-0.51, -0.74, 29.9], [-1.95, -0.54, 26.38], [-4.96, -7.59, 26.38], [-1.97, -0.52, 23.0], [-0.56, -0.79, 23.0], [-5.38, -6.23, 33.42], [-4.41, -5.14, 33.42], [-5.37, -6.16, 29.9], [-3.95, -6.43, 29.9], [-5.4, -6.23, 26.38], [-4.42, -5.15, 26.38], [-5.41, -6.21, 23.01], [-4.0, -6.48, 23.01], [-4.85, -3.79, 33.42], [-3.88, -2.7, 33.42], [-4.84, -3.72, 29.9], [-3.42, -3.99, 29.9], [-4.87, -3.79, 26.38], [-3.9, -2.71, 26.38], [-4.88, -3.77, 23.02], [-3.47, -4.04, 23.02], [-4.32, -1.35, 33.42], [-3.35, -0.26, 33.42], [-4.31, -1.28, 29.9], [-2.89, -1.55, 29.9], [-4.34, -1.35, 26.38], [-3.37, -0.27, 26.39], [-4.36, -1.34, 23.0], [-2.94, -1.6, 23.0], [-8.03, 1.91, 33.42], [-7.06, 2.99, 33.42], [-8.02, 1.97, 29.9], [-6.6, 1.7, 29.9], [-8.05, 1.9, 26.38], [-7.08, 2.98, 26.38], [-8.07, 1.92, 23.0], [-6.65, 1.65, 23.0], [-11.48, -3.79, 33.42], [-10.51, -2.7, 33.42], [-11.46, -3.72, 29.9], [-10.05, -3.99, 29.9], [-11.49, -3.79, 26.38], [-10.52, -2.71, 26.39], [-11.51, -3.77, 23.0], [-10.1, -4.04, 23.0], [-3.0, -5.41, 33.42], [-9.98, -0.26, 33.42], [-2.98, -5.35, 29.9], [-9.52, -1.55, 29.9], [-3.01, -5.42, 26.39], [-9.99, -0.27, 26.39], [-3.03, -5.4, 23.01], [-9.57, -1.6, 23.02], [-2.47, -2.97, 33.42], [-1.5, -1.89, 33.42], [-2.45, -2.91, 29.9], [-8.99, 0.89, 29.9], [-2.48, -2.98, 26.39], [-1.51, -1.9, 26.38], [-2.5, -2.96, 23.01], [-9.04, 0.83, 23.01], [-5.65, 2.72, 33.42], [-8.65, -4.33, 33.42], [-5.63, 2.78, 29.9], [-8.19, -5.62, 29.9], [-5.66, 2.71, 26.39], [-8.67, -4.34, 26.39], [-5.68, 2.73, 23.01], [-8.24, -5.67, 23.0], [-9.09, -2.97, 33.42], [-8.12, -1.89, 33.42], [-9.08, -2.91, 29.9], [-7.66, -3.18, 29.9], [-9.11, -2.98, 26.39], [-8.14, -1.9, 26.39], [-9.12, -2.96, 23.01], [-7.71, -3.23, 23.0], [-8.56, -0.53, 33.42], [-7.59, 0.55, 33.42], [-8.55, -0.47, 29.9], [-7.13, -0.74, 29.9], [-8.58, -0.54, 26.39], [-7.61, 0.54, 26.39], [-8.59, -0.52, 23.01], [-7.18, -0.79, 23.0], [-6.18, 0.28, 33.42], [-5.21, 1.36, 33.42], [-6.16, 0.34, 29.9], [-4.75, 0.07, 29.9], [-6.19, 0.27, 26.38], [-5.22, 1.36, 26.39], [-6.21, 0.29, 23.0], [-4.8, 0.03, 22.99]], "relaxed_positions_A": [[-5.96, -0.0, 6.9], [-7.95, -2.03, 7.98], [-5.96, -4.07, 9.18], [-5.96, -2.04, 10.38], [-7.95, -4.07, 11.58], [-5.96, -2.03, 12.69], [-5.96, 0.0, 13.87], [-7.95, -2.03, 14.97], [-5.96, -4.06, 16.17], [-5.96, -2.03, 17.36], [-7.95, -4.06, 18.52], [-5.96, -2.03, 19.62], [-9.94, -4.07, 6.9], [-7.95, 2.03, 7.98], [-5.96, -0.0, 9.18], [-5.96, 2.03, 10.38], [-7.95, -0.0, 11.58], [-5.96, 2.03, 12.69], [-9.94, -4.07, 13.87], [-7.95, 2.03, 14.97], [-5.96, 0.0, 16.17], [-5.96, 2.04, 17.36], [-7.95, 0.0, 18.52], [-5.96, 2.04, 19.63], [-1.99, -0.0, 6.9], [-3.97, -2.03, 7.98], [-9.94, -0.0, 9.18], [-1.99, -2.04, 10.38], [-3.98, -4.07, 11.58], [-1.99, -2.03, 12.69], [-1.99, 0.0, 13.87], [-3.98, -2.03, 14.97], [-1.99, -4.06, 16.17], [-1.99, -2.03, 17.36], [-3.98, -4.06, 18.52], [-1.99, -2.03, 19.63], [-5.96, -4.07, 6.9], [-7.95, -6.1, 7.98], [-1.99, -0.0, 9.18], [-5.96, -6.1, 10.38], [-3.98, -0.0, 11.58], [-5.96, -6.1, 12.69], [-5.96, -4.07, 13.87], [-7.95, -6.1, 14.97], [-1.99, 0.0, 16.17], [-5.96, -6.1, 17.36], [-3.98, 0.0, 18.52], [-5.96, -6.1, 19.63], [-9.94, -0.0, 6.9], [-3.97, -6.1, 7.98], [-9.94, -4.07, 9.18], [-9.94, -2.04, 10.38], [-0.0, -0.0, 11.58], [-9.94, -2.03, 12.69], [-9.94, 0.0, 13.87], [-3.97, -6.1, 14.97], [-9.94, -4.06, 16.17], [-9.94, -2.03, 17.36], [-3.97, -8.13, 18.52], [-9.94, -2.03, 19.62], [-3.82, 0.95, 33.21], [-6.83, -6.11, 33.21], [-3.81, 1.01, 29.69], [-2.39, 0.74, 29.69], [-3.8, 1.11, 26.36], [-6.81, -5.94, 26.35], [-3.84, 1.06, 23.01], [-2.43, 0.79, 23.02], [-7.27, -4.75, 33.21], [-6.3, -3.67, 33.21], [-7.25, -4.68, 29.69], [-5.84, -4.95, 29.69], [-7.25, -4.58, 26.35], [-6.28, -3.5, 26.36], [-7.28, -4.64, 23.01], [-5.87, -4.9, 23.02], [-6.74, -2.31, 33.21], [-5.77, -1.23, 33.21], [-6.72, -2.24, 29.69], [-5.31, -2.51, 29.69], [-6.72, -2.14, 26.35], [-5.75, -1.06, 26.35], [-6.76, -2.2, 23.02], [-5.34, -2.46, 23.02], [-1.97, -0.68, 33.21], [-4.97, -7.73, 33.21], [-1.95, -0.62, 29.69], [-0.54, -0.89, 29.69], [-1.95, -0.51, 26.36], [-4.95, -7.57, 26.36], [-1.98, -0.57, 23.01], [-0.57, -0.83, 23.01], [-5.41, -6.37, 33.21], [-4.44, -5.29, 33.21], [-5.4, -6.31, 29.69], [-3.98, -6.58, 29.69], [-5.39, -6.21, 26.36], [-4.43, -5.12, 26.36], [-5.43, -6.26, 23.01], [-4.02, -6.53, 23.01], [-4.88, -3.93, 33.21], [-3.91, -2.85, 33.21], [-4.87, -3.87, 29.69], [-3.45, -4.14, 29.69], [-4.87, -3.76, 26.36], [-3.89, -2.69, 26.36], [-4.9, -3.82, 23.02], [-3.49, -4.08, 23.01], [-4.35, -1.49, 33.21], [-3.38, -0.41, 33.21], [-4.34, -1.43, 29.69], [-2.92, -1.7, 29.69], [-4.34, -1.32, 26.36], [-3.36, -0.25, 26.35], [-4.37, -1.38, 23.02], [-2.96, -1.64, 23.02], [-8.06, 1.76, 33.21], [-7.09, 2.84, 33.21], [-8.05, 1.82, 29.69], [-6.63, 1.55, 29.69], [-8.04, 1.93, 26.36], [-7.07, 3.01, 26.35], [-8.08, 1.87, 23.02], [-6.67, 1.61, 23.02], [-11.51, -3.93, 33.21], [-10.54, -2.85, 33.21], [-11.49, -3.87, 29.69], [-10.08, -4.14, 29.69], [-11.49, -3.76, 26.35], [-10.52, -2.69, 26.36], [-11.52, -3.82, 23.01], [-10.11, -4.09, 23.02], [-3.03, -5.56, 33.21], [-10.01, -0.41, 33.21], [-3.01, -5.5, 29.69], [-9.55, -1.7, 29.69], [-3.01, -5.39, 26.35], [-9.99, -0.25, 26.35], [-3.05, -5.45, 23.02], [-9.58, -1.65, 23.02], [-2.5, -3.12, 33.21], [-1.53, -2.04, 33.21], [-2.48, -3.06, 29.69], [-9.02, 0.74, 29.69], [-2.48, -2.95, 26.35], [-1.51, -1.87, 26.36], [-2.52, -3.0, 23.02], [-9.05, 0.79, 23.02], [-5.68, 2.57, 33.21], [-8.68, -4.48, 33.21], [-5.66, 2.64, 29.69], [-8.22, -5.77, 29.69], [-5.66, 2.74, 26.36], [-8.66, -4.32, 26.35], [-5.69, 2.68, 23.01], [-8.26, -5.71, 23.01], [-9.12, -3.12, 33.21], [-8.15, -2.04, 33.21], [-9.11, -3.06, 29.69], [-7.69, -3.33, 29.69], [-9.11, -2.95, 26.36], [-8.13, -1.87, 26.36], [-9.14, -3.01, 23.02], [-7.73, -3.27, 23.01], [-8.59, -0.68, 33.21], [-7.62, 0.4, 33.21], [-8.58, -0.62, 29.69], [-7.16, -0.89, 29.69], [-8.57, -0.51, 26.36], [-7.6, 0.57, 26.36], [-8.61, -0.57, 23.02], [-7.2, -0.83, 23.02], [-6.21, 0.13, 33.21], [-5.24, 1.21, 33.21], [-6.19, 0.2, 29.69], [-4.78, -0.07, 29.69], [-6.19, 0.3, 26.35], [-5.22, 1.38, 26.36], [-6.22, 0.25, 23.01], [-4.81, -0.02, 23.02]], "largest_force_eV_per_A": 0.171}, "notes_on_the_results": {"warnings": ["C has few states at its Fermi level, which its faces, strain or doping can therefore move, and it's calculated without spin–orbit coupling."]}, "run_times": ["structure search with the learned potential PET-MAD and D3 (180 atoms): 707 s on 16 vCPUs (AMD EPYC).", "r²SCAN+rVV10 relaxation of a slab in our DFT code, 3 runs (60 to 180 atoms): 46 to 239 s each on 16 vCPUs (AMD EPYC).", "r²SCAN+rVV10 single point of a slab in our DFT code (180 atoms): 249 s on 60 vCPUs (AMD EPYC).", "r²SCAN+rVV10 single point of a slab in our DFT code, 2 runs (60 to 120 atoms): 119 to 147 s each on 16 vCPUs (AMD EPYC)."]}